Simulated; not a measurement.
{"host": "amorphous Ti₆₀Ni₄₀", "what": "The cells of an amorphous conductor, as hosts for diffusing guests.", "lab_check": "Only four hosts' densities were compared with measured ones, and with no pass mark. The main method's was 3% under that of Ta–Si–N (from Pokela et al.'s atomic density, 1991), 7% over that of Ni–P (Ogi et al., 2002), 0.2% under that of CuZr (as quoted in arXiv:2508.11989), and 3% under that of Pd₄Si (as quoted by Rodríguez et al., 2022).", "method": "Plane-wave PAW r²SCAN, with a Gaussian smearing of 0.1 eV. The lattices and values are on a shifted 2×2×2 mesh, and the atoms were last relaxed at the one k-point (¼, ¼, ¼). PBEsol's and RPBE's densities only scale those cells to the same pressure. The states at the Fermi level are a mean over 0.5 eV, of both spins. Neighbours lie within 0.45 Å of the sum of the two covalent radii.", "cells": "3 periodic cells with no surface, chosen from four or five for a low energy and no strong Bragg peak, though so small a cell can be partly ordered or demixed. Learned potentials quenched them from the melt (NEP89, under 1 GPa, at about 1 and 20 K/ps). The learned PET-MAD-S 1.6 annealed each briefly and kept whichever of 530 or more local disturbances, swaps of unlike atoms among them, lowered it, and r²SCAN relaxed it to about zero stress. Such a glass can still settle further, and a deposited film can be more porous, less pure or crystalline.", "atoms_in_a_cell": {"Ni": 40, "Ti": 60}, "in_r²SCAN_without_spin": {"density_g_cm3": 6.07, "one_cell's_rough_bulk_modulus_GPa": 150, "states_at_the_Fermi_level_per_eV_and_atom": 1.0}, "density_g_cm3": {"r²SCAN": 6.07, "PBEsol": 6.19, "RPBE": 5.79}, "neighbours_in_r²SCAN": {"Ni around Ni": {"count": 2.85, "mean_Å": 2.58}, "Ti around Ni": {"count": 8.04, "mean_Å": 2.65}, "Ni around Ti": {"count": 5.36, "mean_Å": 2.65}, "Ti around Ti": {"count": 8.82, "mean_Å": 3.02}}, "cells_in_r²SCAN_Å": [{"lattice": [[11.137, -0.119, 0.293], [-0.122, 11.398, 0.036], [0.291, 0.034, 11.251]], "atoms": "Ni 9.00 3.01 4.27; Ni 10.38 2.76 6.29; Ni 3.81 4.75 5.20; Ni 5.13 10.08 6.74; Ni 8.81 5.72 1.35; Ni 8.70 6.94 5.44; Ni 0.53 6.49 9.03; Ni 8.25 9.63 11.20; Ni 1.63 3.88 5.61; Ni 5.76 1.29 2.19; Ni 8.03 8.61 8.82; Ni 4.68 0.51 10.13; Ni 3.08 2.48 10.34; Ni 6.77 9.98 2.23; Ni 10.99 9.68 3.72; Ni 10.92 10.62 11.16; Ni 4.67 6.02 0.49; Ni 8.63 4.74 9.04; Ni 6.51 5.54 2.36; Ni 4.49 4.56 9.80; Ni 4.52 8.77 2.77; Ni 2.77 0.97 8.37; Ni 4.60 5.52 7.46; Ni 9.93 1.80 2.49; Ni 1.76 8.68 10.30; Ni 0.53 10.29 5.72; Ni 2.52 10.34 2.06; Ni 5.70 0.91 5.33; Ni 5.41 3.29 6.35; Ni 5.05 3.72 1.75; Ni 1.71 4.42 9.89; Ni 11.16 7.72 5.58; Ni 7.02 1.12 9.07; Ni 10.13 0.47 7.31; Ni 4.47 8.29 10.42; Ni 6.26 9.89 4.65; Ni 0.63 0.39 1.76; Ni 7.94 2.77 10.59; Ni 7.38 6.31 7.66; Ni 2.90 3.57 3.22; Ti 7.92 2.95 1.88; Ti 5.45 2.62 10.92; Ti 3.40 1.64 1.82; Ti 0.57 2.76 3.71; Ti 10.52 4.48 2.41; Ti 8.93 10.96 9.32; Ti 4.33 5.88 3.10; Ti 10.52 7.12 3.30; Ti 1.78 0.33 3.89; Ti 2.91 6.54 9.52; Ti 3.18 3.53 7.92; Ti 8.80 6.77 10.19; Ti 7.18 4.93 11.29; Ti 1.20 1.54 6.45; Ti 7.75 2.10 6.22; Ti 6.00 3.29 3.96; Ti 0.56 9.21 1.24; Ti 1.68 5.78 3.31; Ti 4.45 10.36 0.76; Ti 8.45 4.46 6.51; Ti 6.68 7.71 3.50; Ti 1.98 8.68 4.09; Ti 10.28 4.09 10.72; Ti 4.31 7.91 5.07; Ti 8.32 5.25 3.78; Ti 6.94 8.33 6.52; Ti 10.08 0.45 4.87; Ti 0.94 2.65 0.73; Ti 2.23 0.18 10.90; Ti 1.50 8.37 7.45; Ti 0.66 2.07 9.16; Ti 6.05 5.78 5.50; Ti 0.68 10.72 8.36; Ti 5.15 1.09 7.71; Ti 7.54 10.99 6.67; Ti 10.75 5.10 5.21; Ti 9.23 10.83 2.08; Ti 3.53 2.12 5.20; Ti 10.02 1.39 11.33; Ti 2.92 7.64 1.29; Ti 9.71 9.30 7.11; Ti 7.01 0.44 0.29; Ti 6.43 3.82 8.41; Ti 9.03 8.05 1.47; Ti 2.17 6.20 6.29; Ti 2.79 4.65 0.81; Ti 6.26 7.96 0.64; Ti 7.55 0.64 3.74; Ti 9.20 2.38 8.57; Ti 4.36 11.01 3.71; Ti 0.22 4.42 7.71; Ti 6.14 9.97 9.27; Ti 5.96 6.67 9.47; Ti 3.33 10.00 9.00; Ti 8.76 9.32 4.47; Ti 2.91 10.69 6.28; Ti 4.37 7.94 7.64; Ti 10.57 8.57 9.97; Ti 0.31 6.50 0.30; Ti 9.99 6.67 7.53"}, {"lattice": [[11.085, 0.108, 0.298], [0.108, 11.397, 0.095], [0.303, 0.095, 11.349]], "atoms": "Ni 0.54 7.97 10.91; Ni 10.14 9.78 2.21; Ni 10.40 5.00 4.25; Ni 5.96 4.92 4.37; Ni 3.17 0.90 3.00; Ni 10.16 2.81 11.02; Ni 10.62 8.43 8.85; Ni 1.04 8.59 4.40; Ni 4.83 9.26 4.87; Ni 8.21 2.68 1.78; Ni 0.89 1.19 4.06; Ni 7.12 6.59 1.01; Ni 4.71 10.44 11.09; Ni 4.30 9.29 8.86; Ni 3.77 5.14 2.54; Ni 1.03 2.76 0.43; Ni 3.04 5.36 9.97; Ni 5.25 2.74 5.56; Ni 4.27 10.99 6.81; Ni 7.43 6.96 5.23; Ni 3.31 7.35 1.90; Ni 6.68 3.35 11.20; Ni 10.00 5.97 8.48; Ni 1.02 10.22 0.26; Ni 9.21 1.40 8.78; Ni 4.51 2.84 3.32; Ni 6.45 0.57 6.50; Ni 6.87 2.23 8.84; Ni 6.88 5.84 10.13; Ni 10.57 10.82 8.66; Ni 5.34 8.37 0.95; Ni 6.22 9.87 2.83; Ni 1.85 11.15 7.27; Ni 1.26 4.76 8.06; Ni 1.77 2.21 7.65; Ni 1.36 10.72 2.65; Ni 8.37 9.74 9.34; Ni 7.11 6.54 7.86; Ni 2.61 6.28 6.40; Ni 8.30 0.64 4.85; Ti 2.56 10.60 4.83; Ti 11.21 5.06 10.61; Ti 0.27 6.61 6.27; Ti 10.44 4.02 2.00; Ti 3.05 8.72 6.90; Ti 1.77 3.09 2.97; Ti 7.09 2.67 3.95; Ti 8.40 4.72 0.30; Ti 10.35 10.74 4.40; Ti 3.89 9.88 2.23; Ti 1.58 6.99 8.91; Ti 1.14 8.36 1.95; Ti 5.32 0.27 4.39; Ti 4.76 1.94 7.73; Ti 5.56 1.22 1.68; Ti 8.18 5.49 3.23; Ti 8.17 2.41 6.71; Ti 10.58 3.30 8.38; Ti 8.75 8.01 7.18; Ti 2.88 1.83 5.55; Ti 7.58 9.46 4.80; Ti 6.75 10.31 0.36; Ti 10.98 1.10 6.61; Ti 2.39 0.68 0.68; Ti 6.07 9.21 7.09; Ti 4.61 6.77 8.62; Ti 10.16 6.60 1.53; Ti 0.48 0.96 9.71; Ti 8.15 8.40 2.02; Ti 3.49 4.53 4.78; Ti 8.22 4.27 8.94; Ti 9.14 7.34 10.36; Ti 1.27 5.93 3.50; Ti 9.88 7.64 4.33; Ti 6.34 11.13 9.00; Ti 11.29 9.53 6.72; Ti 1.50 9.70 9.28; Ti 6.03 4.23 1.94; Ti 5.67 7.19 3.09; Ti 8.63 10.91 7.09; Ti 5.20 4.09 9.52; Ti 0.87 3.81 5.62; Ti 3.36 8.37 10.97; Ti 3.18 7.68 4.26; Ti 3.48 4.31 7.41; Ti 4.67 6.05 0.22; Ti 10.03 10.19 11.11; Ti 8.12 1.39 11.02; Ti 6.25 4.41 6.91; Ti 6.43 8.31 9.95; Ti 3.20 0.22 9.15; Ti 8.11 11.47 2.52; Ti 5.08 1.45 10.56; Ti 5.12 6.76 5.96; Ti 10.63 1.03 1.67; Ti 3.61 3.28 0.84; Ti 8.93 5.13 6.15; Ti 1.80 5.62 0.78; Ti 2.55 2.98 9.77; Ti 9.88 2.47 4.27"}, {"lattice": [[11.353, 0.326, 0.03], [0.324, 11.299, -0.059], [0.026, -0.062, 11.139]], "atoms": "Ni 4.16 2.83 9.43; Ni 9.25 5.14 5.07; Ni 0.39 8.04 6.68; Ni 4.12 5.21 4.60; Ni 0.97 1.76 0.11; Ni 1.02 7.66 3.06; Ni 1.70 9.05 4.90; Ni 5.78 4.99 6.67; Ni 0.38 5.13 3.92; Ni 3.89 5.97 0.67; Ni 0.74 3.48 2.17; Ni 4.86 3.02 5.33; Ni 11.23 4.37 11.13; Ni 3.19 10.38 8.50; Ni 8.71 9.32 3.75; Ni 5.69 0.63 5.92; Ni 6.48 4.48 9.19; Ni 0.29 5.97 1.51; Ni 6.82 9.56 5.63; Ni 0.50 11.25 9.41; Ni 8.53 3.32 3.36; Ni 2.78 8.45 7.13; Ni 8.72 6.76 0.76; Ni 7.85 8.73 8.01; Ni 9.97 3.19 6.88; Ni 3.95 6.41 7.36; Ni 1.79 5.92 10.60; Ni 10.42 0.91 5.47; Ni 4.51 8.30 1.06; Ni 10.34 4.97 8.76; Ni 8.31 6.41 9.40; Ni 3.50 7.69 3.46; Ni 10.19 9.83 8.50; Ni 8.17 2.54 8.48; Ni 6.56 2.09 10.14; Ni 6.98 11.25 0.12; Ni 8.37 11.38 5.43; Ni 6.41 2.13 3.78; Ni 9.17 10.86 1.45; Ni 7.26 4.87 1.78; Ti 3.73 7.97 9.63; Ti 11.58 10.92 0.80; Ti 2.25 3.25 4.42; Ti 6.44 6.69 11.07; Ti 1.87 1.28 2.21; Ti 2.84 10.49 10.93; Ti 8.51 4.19 10.66; Ti 2.25 1.42 9.27; Ti 4.84 0.38 9.47; Ti 7.79 7.32 5.88; Ti 1.34 3.91 8.98; Ti 5.24 9.44 7.45; Ti 5.41 6.32 2.50; Ti 5.80 8.84 3.53; Ti 6.92 11.14 3.34; Ti 9.54 9.56 6.17; Ti 2.57 9.86 2.69; Ti 8.20 4.80 7.39; Ti 1.46 0.57 4.68; Ti 6.78 4.77 4.48; Ti 5.51 4.05 0.24; Ti 8.04 7.08 3.16; Ti 3.88 9.99 5.21; Ti 7.21 2.19 1.51; Ti 4.38 1.61 0.83; Ti 7.46 11.13 8.04; Ti 4.04 0.99 3.87; Ti 6.17 6.93 8.28; Ti 9.64 0.74 7.65; Ti 9.02 0.98 3.42; Ti 2.08 6.61 5.33; Ti 0.86 2.00 6.91; Ti 4.98 10.47 1.45; Ti 7.38 9.08 1.39; Ti 8.80 0.76 10.48; Ti 10.28 8.43 1.77; Ti 1.95 7.98 0.81; Ti 11.15 10.25 3.85; Ti 10.18 2.46 1.27; Ti 5.06 7.25 5.47; Ti 5.80 2.65 7.65; Ti 3.49 1.11 6.76; Ti 10.73 6.67 10.43; Ti 10.65 2.57 9.44; Ti 4.58 3.57 2.73; Ti 6.08 9.25 10.06; Ti 1.24 10.40 6.99; Ti 10.79 3.11 4.35; Ti 1.57 6.42 8.18; Ti 3.11 4.12 6.95; Ti 3.97 5.20 9.45; Ti 8.86 8.91 10.29; Ti 7.93 2.41 5.72; Ti 2.53 3.73 0.47; Ti 9.94 7.27 7.75; Ti 2.44 5.63 2.59; Ti 9.79 5.08 2.36; Ti 0.87 8.79 9.52; Ti 0.21 4.71 6.40; Ti 10.50 7.36 4.74"}], "run_times": ["r²SCAN relaxations of a host's cell, and its pressures in PBEsol and RPBE, in the DFT code, 2 runs (100 atoms): 44 to 57 s each on one H200.", "r²SCAN relaxations of a host's cell, and its pressures in PBEsol and RPBE, in the DFT code, 2 runs (100 atoms): 52 to 54 s each on one H100.", "a search for open vacancies on the learned potential PET-MAD-S 1.6, 3 runs (100 atoms): 1,111 to 1,957 s each on 8 vCPUs (AMD EPYC).", "a search for paths on the learned potential PET-MAD-S 1.6, 3 runs (99 atoms): 2,375 to 2,673 s each on 4 vCPUs (AMD EPYC).", "r²SCAN relaxations and elastic bands in the DFT code, for a hop into a vacancy, 4 runs (99 atoms): 37 to 56 s each on one H200.", "r²SCAN relaxations and elastic bands in the DFT code, for a hop into a vacancy, 8 runs (99 atoms): 44 to 66 s each on one H100.", "searches for lower electronic states, and single points in r²SCAN, PBEsol and RPBE, in the DFT code, 3 runs (100 atoms): 84 to 202 s each on one H200.", "r²SCAN relaxations at two volumes in the DFT code (100 atoms): 16 s on one H200."]}